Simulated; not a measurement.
{"formula": "Cs4CaSn3Cl12", "space_group": "Im-3m", "property": "refractive index and optical absorption", "method": {"name": "r²SCAN+rVV10 by independent particles, moved to HSE06's gap, without excitons, local fields, phonons or spin–orbit coupling", "program": "dft", "known_error": "In our tests on 54 crystals with direct gaps over 1.2 eV, it missed the refractive index measured below the gap by 3% on average, while Abbe numbers were about a quarter too high, and absorption near the edge was often only half the measured."}, "notes": ["The onsets share the error of HSE06's gap. In our tests on 31 oxides and halides of Zn, Cd, Ga, In, Ge, Sn or Sb, HSE06's gap was nearly always narrower than the measured one, by 0.55 eV on average.", "If this is a halide perovskite, its gap with the coupling is far too narrow: in our tests by 0.5 eV with germanium, and in static cubic cells by 1.1 to 2.1 with tin and 1.5 with lead.", "The remaining notes are on the crystal's structure and ground state.", "The gap of a halide in r²SCAN+rVV10 is typically 25 to 35% too narrow, by our tests.", "With spin–orbit coupling a gap in r²SCAN+rVV10 is usually too narrow, so it needn't be nearer the real one than the gap without."], "caution": "Some of these results are doubtful; see the notes after them.", "structure": {"cell": {"a": 10.986}, "sites": [["Cs", "8c", 0.25, 0.25, 0.25], ["Ca", "2a", 0, 0, 0], ["Sn", "6b", 0, 0.5, 0.5], ["Cl", "12d", 0.25, 0, 0.5], ["Cl", "12e", 0.2454, 0, 0]], "relaxed_in": "r²SCAN+rVV10", "starting_structure": "a calculated one from the Alexandria database"}, "values": {"refractive_index_at_long_wavelengths": 1.99, "electronic_permittivity": 3.97, "refractive_index_at_589_nm": 2.2, "abbe_number": null, "onset_of_direct_absorption_at_1_per_μm_eV": 2.4, "onset_above_band_gap_eV": 0.01, "onset_of_direct_absorption_at_10_per_μm_eV": 2.83, "direct_absorption_at_589_nm_per_μm": 0, "efficiency_of_an_ideal_solar_cell_0.5_μm_thick_by_direct_absorption_percent": 14.3}, "ground_state": {"method": "r²SCAN+rVV10", "program": "dft", "energy_above_hull_meV_per_atom": 30, "magnetic_order": "none"}, "notes_on_the_results": {"notes": ["Every transition is moved up by 0.42 eV, which makes the least direct gap 2.38 eV, as in HSE06. That is also its band gap. The calculated cell is nearly 4 copies of a smaller one, whose bands it folds together, so the least direct gap here may be an indirect gap of that smaller cell.", "The transition across r²SCAN+rVV10's least direct gap, at H in this cell's folded zone, is allowed: its Kane energy 2|p|²/m is 8.10 eV, as a mean over polarisations. That is summed over the 3 transitions within about 0.03 eV of the lowest.", "Up to 9 eV, the mean ε₂, smoothed by 0.1 eV, has 5 peaks, of which the lowest in energy and the most prominent are 5.7 at 3.2 eV, 3.2 at 6.4 eV, 2.8 at 7.3 eV and 3.5 at 8.1 eV.", "The index rises by 0.3089 from 656 to 486 nm, for an Abbe number of 3.9, which doesn't count, since the crystal absorbs at or near those wavelengths.", "Sunlight (AM1.5G) offers 7.8 mA/cm² above the band gap of 2.38 eV, of which a film 500 nm thick on a mirror, with no reflection at its front, absorbs 7.5. With only the radiative loss of a perfect absorber with that gap, a film's efficiency would be 14.3%.", "Spin–orbit coupling, which is left out, narrows the band gap by 0.31 eV, and may move the onsets by as much. The absorption at 589 nm could then be much stronger. A solar cell's efficiency could be far from this one."]}, "run_times": {"this_property": ["HSE06 single point with band energies (20 atoms, 3×3×3 k-mesh, bands at 2 k-points): 65 s on 16 vCPUs (Intel Xeon).", "r²SCAN+rVV10 single point with independent-particle optics (20 atoms, 3×3×3 k-mesh, 205 bands, k·p interpolation between the k-points): 92 s on 4 vCPUs (Intel Xeon).", "r²SCAN+rVV10 single point with independent-particle optics (20 atoms, 3×3×3 k-mesh, 1 k-point for the optics, 45 empty bands): 52 s on 4 vCPUs (Intel Xeon).", "Together these used 27 vCPU-minutes."]}}